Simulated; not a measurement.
{"formula": "Ti2CuGa2", "space_group": "P4/mbm", "property": "plasma frequency and Fermi velocity", "method": {"name": "r²SCAN", "program": "The DFT code and BoltzTraP2 26.3.1", "known_error": "In our tests on 28 metals, its plasma frequencies missed the measured ones by 13% in the median and were mostly too high, most of all in the magnets Fe and FeSn, at 1.7 and 2.6 times the measured."}, "notes": ["BoltzTraP2 interpolated the bands from 150 irreducible k-points. The sums over the Fermi surface are at 300 K, without spin–orbit coupling. The plasma frequency is Drude's, unscreened. All electrons are taken to have one mean free path λ, which isn't calculated. Correlations that make electrons heavier are left out."], "values": {"plasma_frequency_eV": 2.44, "rms_fermi_velocity_1e5_m_per_s": 2.96, "resistivity_times_mean_free_path_1e-16_ohm_m2": 25.2, "lowest_plasma_frequency_eV": 2.03, "highest_plasma_frequency_eV": 3.11, "resistivity_times_mean_free_path_along_best_axis_1e-16_ohm_m2": 14.9, "resistivity_times_mean_free_path_along_worst_axis_1e-16_ohm_m2": 38.4}, "structure": {"cell": {"a": 6.211, "c": 3.958}, "sites": [["Ti", "4g", 0.1638, 0.6638, 0], ["Cu", "2b", 0, 0, 0.5], ["Ga", "4h", 0.3593, 0.8593, 0.5]], "relaxed_in": "r²SCAN", "starting_structure": "a calculated one from the Alexandria database"}, "ground_state": {"method": "r²SCAN", "program": "dft", "energy_above_hull_meV_per_atom": 66, "magnetic_order": "none"}, "notes_on_the_results": {"notes": ["The plasma frequency is 2.03 eV in the ab plane and 3.11 along c, with a root mean square of 2.44. On their own k-mesh, these sums have 0.40 states per eV and atom at the Fermi level.", "The resistivity times λ is 38.4 × 10⁻¹⁶ Ω m² in the ab plane and 14.9 along c, with a harmonic mean of 25.2."]}, "run_times": {"this_property": ["r²SCAN single point with band energies (10 atoms, 300 k-points, bands at 64 k-points): 17 s on 4 vCPUs (AMD EPYC).", "r²SCAN single point with band energies, 2 runs (10 atoms, 300 k-points): 8 s (bands at 150 k-points) and 10 s (bands at 320 k-points) on 16 vCPUs (AMD EPYC).", "BoltzTraP2, band interpolation and Boltzmann transport, 2 runs (10 atoms, 8 bands): 4 s (64 irreducible k-points) and 4 s (150 irreducible k-points) on 4 vCPUs (AMD EPYC).", "Together these used 6.5 vCPU-minutes."]}}